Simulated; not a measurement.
{"material": "amorphous SiO₂/largely crystalline HfO₂ with an oxide layer of 75% Te and 25% Sr", "family": "dipole layers between amorphous silica and largely crystalline hafnia", "design": {"dopant": "Sr", "codopant": "Te", "share": 75}, "added_cations_1e14_per_cm2": {"Sr": 1.81, "Te": 5.44}, "method": "Learned potentials made this structure. NEP89 quenched the two films, and PET-MAD relaxed them, and then, with every mass set to 25 u, melted the middle of the stack at 5000 K, held it at 3200 K for 4.5 ps, cooled it to 1400 K in 9 ps and then to 100 K, and relaxed it. r²SCAN at 500 eV (PAW, Γ point, dipole correction) then relaxed it for up to 12 steps, towards 0.12 eV/Å. Atoms tagged 0 stayed where the potentials put them, and those tagged 2 moved as one body. The undoped stacks' and crystalline oxides' values were calculated beforehand in the DFT code, with the same PAW files. A threshold shift is the vacuum step of a blank, which is the same stack with a layer of HfO₂, less this stack's.", "check_against_measurements": "This method missed its check: for six elements, differences between mean shifts were 0.32 V off, where 0.25 was allowed and predicting no change gives 0.44. That supports a large change's direction, and not its size. The other quantities are unchecked. Measured with Sr alone, in other stacks: the most negative of five caps of unknown dose (Kirsch et al., Applied Physics Letters, 2008), whose shifts were 0.25 to 0.6 V in size (Sivasubramani et al., VLSI Symposium 2007). No measured shift was compared for Te.", "limits": "There is no silicon channel, gate metal or fixed charge, and the layer was put at the interface by hand. The potentials have no explicit long-range electrostatics. PET-MAD's energies favour large dipoles more than r²SCAN's do, so it probably exaggerates differences between layers. The slab's free faces can set its gap. The melt's height is fixed by an assumed volume for each oxide, which the added thickness mostly repeats.", "note": "This is one small glass. Its step scatters from glass to glass by 0.6 to 1.2 V, depending on the layer, so only the mean of many is a prediction. A state's shares are as the DFT code divides it among the atoms, and another division would give other shares.", "zero_of_the_shifts": "The blank only adds HfO₂ to HfO₂, which should shift nothing, yet its vacuum step lies 0.26 ± 0.05 V from that of the stack with no layer, for an unknown cause. So the zero of these shifts is unsure by about that much, and those from the blank were mostly more negative than the measured ones.", "threshold_shift_of_all_cells_V": {"mean": -0.873, "standard_error": 0.079, "cells": 127, "mean_from_the_stack_with_no_layer": -0.61}, "r2SCAN": {"vacuum_step_hafnia_less_silica_eV": -1.032, "slab_gap_eV": 3.42, "highest_filled_state_shares": {"O": 0.95, "Si": 0.0, "Hf": 0.05, "Te": 0.0, "Sr": 0.0}, "lowest_empty_state_shares": {"O": 0.46, "Si": 0.0, "Hf": 0.04, "Te": 0.49, "Sr": 0.0}, "threshold_shift_V": 0.284, "largest_force_left_eV_per_angstrom": 0.821, "dopants": {"Sr": {"effective_coordination_number": 4.46, "oxygen_bond_angstrom": 2.496, "share_of_its_oxygens_on_Si": 0.27, "share_of_its_oxygens_on_Hf": 0.36}, "Te": {"effective_coordination_number": 3.22, "oxygen_bond_angstrom": 1.913, "share_of_its_oxygens_on_Si": 0.17, "share_of_its_oxygens_on_Hf": 0.5}}, "Si_O_Si_bridges": 46, "oxygens_on_one_Si": 4, "O_O_bonds": 0}, "structure_from_the_learned_potentials": {"cell_angstrom": [10.5, 10.5, 30.0], "elements": "O Si Si O Si Si O O O O O O O O Si Si O Si O O Si O Si O O O O O O O O O Si Si Si Si O Si O O O O O O O O O Si Si Si O O Si O Si Si Si O O Si O Si O O O O O O O O Si O O O O Hf O Hf Hf O O Hf O O Hf O O O O O O O O O Hf O O O O Hf Hf O Hf Hf Hf O O Hf O Hf O O Hf Hf Hf O Hf O Hf Hf O Hf O O O O O O O O O O O O Hf O O Hf O O Hf Hf O O O Te O Sr Te Te O Sr O O O O O O O O Te Te O Te O O", "tags": "0011110101001001111010101000011110000011100111111000010001011110000010012121122121112112222211121212122112222122222112121111111221211112222112121111111111111111111111", "positions_angstrom": [[3.792, 8.636, 7.808], [7.759, 6.128, 6.075], [9.81, 0.975, 9.575], [6.795, 9.186, 11.894], [0.454, 8.523, 9.184], [3.158, 8.932, 10.684], [2.529, 9.743, 5.879], [4.141, 5.359, 10.027], [0.84, 8.974, 7.682], [9.84, 7.292, 9.226], [9.82, 1.981, 8.21], [0.315, 0.647, 6.19], [1.826, 8.198, 9.987], [5.934, 2.507, 5.784], [5.158, 8.145, 8.549], [7.242, 0.187, 11.416], [8.307, 3.358, 11.948], [3.18, 1.198, 9.224], [2.124, 4.104, 16.192], [5.305, 6.587, 8.167], [0.798, 2.398, 11.936], [7.894, 6.068, 7.686], [4.96, 5.432, 11.438], [7.062, 10.428, 5.739], [6.69, 3.024, 9.761], [6.581, 5.103, 5.627], [7.075, 1.338, 7.937], [5.059, 8.904, 5.501], [7.426, 7.683, 5.666], [4.655, 8.407, 10.065], [3.12, 8.75, 12.239], [5.976, 0.703, 10.543], [7.567, 4.026, 10.662], [0.003, 4.905, 6.214], [1.467, 10.311, 6.964], [2.9, 5.617, 6.008], [6.392, 8.9, 7.807], [5.436, 4.038, 6.092], [4.072, 4.203, 12.146], [5.126, 6.842, 12.214], [8.402, 0.726, 10.373], [0.161, 3.307, 6.06], [8.515, 2.015, 5.888], [6.491, 5.035, 11.271], [2.345, 1.991, 12.413], [0.308, 1.789, 10.546], [3.11, 2.664, 10.0], [8.592, 2.268, 13.116], [6.09, 1.616, 9.185], [7.073, 1.446, 6.318], [10.377, 5.223, 7.813], [4.625, 1.343, 8.516], [3.629, 8.592, 6.172], [8.688, 4.894, 9.872], [6.535, 8.962, 6.168], [9.963, 1.967, 6.59], [4.356, 5.309, 8.432], [1.349, 3.942, 11.587], [9.2, 5.596, 5.493], [2.887, 3.282, 11.484], [3.069, 0.016, 10.281], [6.245, 7.918, 12.804], [10.296, 9.943, 9.613], [1.372, 5.433, 5.54], [4.016, 4.548, 5.421], [2.956, 5.472, 7.633], [5.168, 4.098, 7.707], [2.117, 0.875, 8.037], [10.222, 2.03, 13.07], [3.246, 7.139, 5.6], [9.157, 5.873, 8.666], [7.661, 0.964, 12.804], [4.194, 7.458, 24.579], [0.716, 6.464, 20.669], [0.696, 10.272, 24.534], [5.951, 0.076, 20.423], [0.049, 2.669, 16.744], [0.696, 3.652, 23.044], [4.196, 8.904, 23.057], [5.911, 4.07, 18.901], [5.948, 5.067, 22.563], [2.449, 5.329, 20.436], [3.984, 1.211, 20.395], [9.409, 7.697, 14.966], [4.195, 3.651, 23.046], [4.248, 5.586, 15.011], [2.42, 3.861, 19.027], [5.948, 10.317, 22.573], [0.695, 5.017, 24.519], [7.693, 10.271, 24.534], [7.698, 5.018, 24.519], [2.446, 5.066, 22.563], [7.651, 3.953, 20.911], [4.544, 7.906, 16.925], [2.411, 10.466, 20.489], [7.693, 2.214, 24.575], [7.739, 6.476, 20.616], [7.693, 7.458, 24.578], [7.724, 1.203, 20.714], [5.944, 6.314, 24.149], [7.672, 7.916, 19.178], [4.193, 2.212, 24.577], [0.696, 8.905, 23.06], [0.588, 2.756, 19.025], [7.644, 2.7, 19.269], [2.446, 2.537, 22.762], [9.446, 7.791, 22.768], [7.695, 8.905, 23.058], [9.444, 10.317, 22.578], [5.933, 5.374, 20.48], [5.944, 7.79, 22.766], [2.445, 10.318, 22.575], [9.444, 6.312, 24.149], [9.444, 1.07, 24.158], [2.445, 6.313, 24.149], [0.691, 9.194, 20.91], [9.49, 5.314, 20.47], [0.695, 2.214, 24.574], [9.41, 0.052, 20.396], [5.945, 1.066, 24.156], [2.461, 9.241, 18.93], [0.776, 7.928, 19.174], [5.965, 1.529, 18.967], [0.766, 1.2, 20.318], [9.275, 1.426, 18.72], [1.491, 6.502, 14.62], [5.996, 9.223, 18.934], [9.444, 2.538, 22.764], [4.199, 10.27, 24.531], [4.211, 9.182, 20.88], [4.196, 5.017, 24.52], [9.422, 3.95, 19.005], [0.66, 3.902, 20.876], [7.666, 3.016, 17.149], [4.191, 7.91, 19.151], [9.446, 5.066, 22.562], [5.943, 2.538, 22.763], [7.694, 3.653, 23.045], [2.446, 7.792, 22.767], [4.251, 3.93, 20.879], [4.271, 2.768, 19.12], [2.445, 1.068, 24.157], [9.401, 9.135, 19.012], [0.695, 7.458, 24.578], [8.37, 2.749, 14.642], [5.26, 9.327, 15.929], [4.19, 6.479, 20.693], [1.896, 8.858, 14.132], [9.605, 6.668, 16.686], [2.681, 2.215, 16.291], [9.56, 6.617, 18.815], [5.871, 5.439, 16.75], [5.635, 8.402, 14.237], [3.665, 10.136, 15.462], [4.348, 2.763, 16.966], [2.49, 6.717, 18.874], [0.438, 7.924, 17.099], [7.664, 9.197, 20.904], [10.258, 8.513, 12.58], [7.597, 7.025, 13.013], [2.589, 5.013, 14.487], [8.9, 1.844, 16.389], [5.901, 6.7, 18.887], [9.533, 6.966, 13.207], [2.212, 1.609, 18.025], [7.842, 7.34, 17.092]]}, "structure_after_r2SCAN": {"cell_angstrom": [10.5, 10.5, 30.0], "elements": "O Si Si O Si Si O O O O O O O O Si Si O Si O O Si O Si O O O O O O O O O Si Si Si Si O Si O O O O O O O O O Si Si Si O O Si O Si Si Si O O Si O Si O O O O O O O O Si O O O O Hf O Hf Hf O O Hf O O Hf O O O O O O O O O Hf O O O O Hf Hf O Hf Hf Hf O O Hf O Hf O O Hf Hf Hf O Hf O Hf Hf O Hf O O O O O O O O O O O O Hf O O Hf O O Hf Hf O O O Te O Sr Te Te O Sr O O O O O O O O Te Te O Te O O", "tags": "0011110101001001111010101000011110000011100111111000010001011110000010012121122121112112222211121212122112222122222112121111111221211112222112121111111111111111111111", "positions_angstrom": [[3.792, 8.636, 7.808], [7.759, 6.128, 6.075], [9.786, 0.979, 9.571], [6.704, 9.214, 11.82], [0.433, 8.526, 9.179], [3.13, 8.868, 10.651], [2.529, 9.743, 5.879], [4.176, 5.297, 10.033], [0.84, 8.974, 7.682], [9.815, 7.31, 9.199], [9.82, 1.981, 8.21], [0.315, 0.647, 6.19], [1.814, 8.139, 9.94], [5.934, 2.507, 5.784], [5.158, 8.145, 8.549], [7.218, 0.201, 11.393], [8.411, 3.286, 11.785], [3.183, 1.166, 9.231], [1.534, 4.891, 15.236], [5.305, 6.587, 8.167], [0.716, 2.418, 11.957], [7.894, 6.068, 7.686], [4.94, 5.361, 11.474], [7.062, 10.428, 5.739], [6.678, 3.084, 9.691], [6.581, 5.103, 5.627], [7.075, 1.338, 7.937], [5.059, 8.904, 5.501], [7.426, 7.683, 5.666], [4.643, 8.382, 10.065], [3.002, 8.653, 12.204], [5.959, 0.791, 10.557], [7.557, 4.035, 10.641], [0.003, 4.905, 6.214], [1.467, 10.311, 6.964], [2.9, 5.617, 6.008], [6.392, 8.9, 7.807], [5.436, 4.038, 6.092], [4.032, 4.143, 12.191], [5.062, 6.81, 12.202], [8.372, 0.67, 10.324], [0.161, 3.307, 6.06], [8.515, 2.015, 5.888], [6.474, 4.94, 11.387], [2.239, 1.899, 12.416], [0.228, 1.834, 10.564], [3.09, 2.606, 10.055], [8.544, 2.302, 13.061], [6.086, 1.655, 9.174], [7.073, 1.446, 6.318], [10.377, 5.223, 7.813], [4.625, 1.343, 8.516], [3.629, 8.592, 6.172], [8.647, 4.956, 9.885], [6.535, 8.962, 6.168], [9.963, 1.967, 6.59], [4.356, 5.309, 8.432], [1.344, 3.928, 11.66], [9.2, 5.596, 5.493], [2.857, 3.207, 11.543], [3.052, -0.034, 10.276], [6.141, 7.974, 12.753], [10.364, 9.988, 9.598], [1.372, 5.433, 5.54], [4.016, 4.548, 5.421], [2.956, 5.472, 7.633], [5.168, 4.098, 7.707], [2.117, 0.875, 8.037], [10.175, 1.964, 13.105], [3.246, 7.139, 5.6], [9.157, 5.873, 8.666], [7.616, 0.989, 12.781], [3.794, 8.648, 24.253], [0.316, 7.645, 20.34], [0.296, 11.462, 24.208], [5.532, 1.262, 20.094], [-0.111, 3.517, 16.567], [0.296, 4.842, 22.718], [3.796, 10.094, 22.731], [5.548, 5.223, 18.515], [5.548, 6.257, 22.236], [2.066, 6.528, 20.105], [3.613, 2.403, 20.111], [9.095, 8.589, 14.571], [3.795, 4.842, 22.72], [3.716, 6.669, 14.976], [1.988, 5.092, 18.668], [5.548, 11.507, 22.246], [0.295, 6.208, 24.193], [7.293, 11.462, 24.207], [7.298, 6.209, 24.193], [2.046, 6.256, 22.237], [7.246, 5.128, 20.565], [4.195, 8.992, 16.648], [2.026, 11.669, 20.142], [7.293, 3.404, 24.249], [7.344, 7.653, 20.324], [7.293, 8.649, 24.251], [7.31, 2.388, 20.366], [5.545, 7.504, 23.823], [7.281, 9.098, 18.88], [3.794, 3.402, 24.251], [0.296, 10.096, 22.733], [0.248, 3.925, 18.834], [7.235, 3.856, 18.927], [2.046, 3.727, 22.436], [9.046, 8.981, 22.441], [7.295, 10.095, 22.732], [9.044, 11.508, 22.251], [5.546, 6.525, 20.136], [5.545, 8.981, 22.44], [2.045, 11.508, 22.248], [9.045, 7.503, 23.823], [9.044, 2.26, 23.832], [2.045, 7.504, 23.823], [0.31, 10.367, 20.577], [9.081, 6.487, 20.144], [0.295, 3.404, 24.248], [9.016, 1.202, 20.122], [5.545, 2.257, 23.83], [2.068, 10.416, 18.596], [0.391, 9.104, 18.856], [5.545, 2.697, 18.616], [0.36, 2.387, 20.137], [8.945, 2.562, 18.483], [1.025, 7.477, 14.334], [5.608, 10.403, 18.623], [9.044, 3.729, 22.437], [3.799, 11.46, 24.205], [3.806, 10.372, 20.546], [3.796, 6.208, 24.193], [9.048, 5.099, 18.683], [0.278, 5.1, 20.577], [7.472, 3.84, 16.794], [3.81, 9.087, 18.826], [9.046, 6.256, 22.235], [5.544, 3.728, 22.437], [7.294, 4.843, 22.718], [2.046, 8.982, 22.441], [3.851, 5.116, 20.51], [3.852, 3.916, 18.758], [2.045, 2.259, 23.831], [9.011, 10.328, 18.695], [0.295, 8.648, 24.252], [8.25, 3.025, 14.453], [5.036, 10.057, 15.362], [3.811, 7.667, 20.355], [1.534, 9.816, 13.568], [9.207, 7.808, 16.404], [2.092, 3.195, 16.053], [9.134, 7.805, 18.521], [5.52, 6.682, 16.414], [5.54, 8.548, 14.163], [3.554, 10.768, 14.576], [3.727, 3.934, 16.619], [2.098, 7.904, 18.553], [0.017, 9.084, 16.778], [7.274, 10.379, 20.587], [9.94, 8.852, 12.094], [7.484, 7.103, 13.029], [2.322, 6.17, 13.952], [8.728, 2.55, 16.368], [5.545, 7.867, 18.577], [9.448, 7.444, 13.1], [1.909, 2.73, 17.948], [7.485, 8.571, 16.757]]}, "run_times": ["melt and quench of 2 cells with the learned potential PET-MAD, 64 runs (166 atoms): 2,461 to 4,590 s each on 4 vCPUs (AMD EPYC, Intel Xeon).", "r²SCAN relaxation, 128 runs (166 atoms): 135 to 1,340 s each on 16 vCPUs (AMD EPYC, Intel Xeon).", "HSE06 single point, 3 runs (166 atoms): 553 to 999 s each on 16 vCPUs (AMD EPYC, Intel Xeon)."]}